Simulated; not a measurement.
{"formula": "Ti3B4", "space_group": "Immm", "property": "shifts of the vibrations at Γ with pressure", "method": {"name": "harmonic modes at Γ, from force constants by perturbation theory in r²SCAN, in cells with 2% less and more volume, with the shape and atoms relaxed", "program": "The DFT code, with our own scripts for the modes and their slopes", "known_error": "In our only test on a metal, Sb, the slope was nearly twice the measured one, while in 14 insulators without moments, half of 62 measured slopes, all under 10 cm⁻¹ per GPa, were met within 0.4."}, "notes": ["A Grüneisen parameter is −d ln ν/d ln V, and a slope is that times the frequency over the bulk modulus, both at zero pressure and 0 K.", "In our tests, two codes' Grüneisen parameters differed by up to 0.15 for lines above 170 cm⁻¹, and mostly by up to 0.4 for those from 90 to 150, and none under 90 was compared.", "The k-points can move a metal's low modes far: in our tests a denser mesh raised one by half in one metal, and made a large imaginary one real in another."], "caution": "Some of these results are doubtful; see the notes after them.", "values": {"highest_mode_slope_cm-1_per_GPa": 4.8, "highest_mode_gruneisen_parameter": 1.34, "least_gruneisen_parameter_of_modes_from_50_cm-1": 1.0, "modes": [{"frequency_cm-1": 270, "symmetry": "B3g", "allowed_in": "Raman", "gruneisen_parameter": 1.31, "slope_cm-1_per_GPa": 1.5, "kinetic_energy_and_motion": "Ti 86%"}, {"frequency_cm-1": 270, "symmetry": "B2g", "allowed_in": "Raman", "gruneisen_parameter": 1.03, "slope_cm-1_per_GPa": 1.2, "kinetic_energy_and_motion": "Ti 88%"}, {"frequency_cm-1": 317, "symmetry": "Ag", "allowed_in": "Raman", "gruneisen_parameter": 1.76, "slope_cm-1_per_GPa": 2.4, "kinetic_energy_and_motion": "Ti 100%"}, {"frequency_cm-1": 510, "symmetry": "B2g", "allowed_in": "Raman", "gruneisen_parameter": 1.14, "slope_cm-1_per_GPa": 2.5, "kinetic_energy_and_motion": "B 89%"}, {"frequency_cm-1": 531, "symmetry": "B3g", "allowed_in": "Raman", "gruneisen_parameter": 1.57, "slope_cm-1_per_GPa": 3.6, "kinetic_energy_and_motion": "B 86%"}, {"frequency_cm-1": 557, "symmetry": "Ag", "allowed_in": "Raman", "gruneisen_parameter": 1.41, "slope_cm-1_per_GPa": 3.4, "kinetic_energy_and_motion": "B 100%"}, {"frequency_cm-1": 576, "symmetry": "B3g", "allowed_in": "Raman", "gruneisen_parameter": 1.03, "slope_cm-1_per_GPa": 2.6, "kinetic_energy_and_motion": "B 100%"}, {"frequency_cm-1": 728, "symmetry": "B1u", "allowed_in": "infrared", "gruneisen_parameter": 1.0, "slope_cm-1_per_GPa": 3.2, "kinetic_energy_and_motion": "B 99%; stretches B–B"}, {"frequency_cm-1": 832, "symmetry": "B2g", "allowed_in": "Raman", "gruneisen_parameter": 1.25, "slope_cm-1_per_GPa": 4.5, "kinetic_energy_and_motion": "B 100%; stretches B–B"}, {"frequency_cm-1": 837, "symmetry": "Ag", "allowed_in": "Raman", "gruneisen_parameter": 1.34, "slope_cm-1_per_GPa": 4.8, "kinetic_energy_and_motion": "B 100%; stretches B–B"}], "other_modes_as_cm-1_and_gruneisen_parameter": [[282, 1.24], [290, 1.53], [317, 1.52], [484, 1.57], [495, 1.36], [532, 1.59], [561, 1.16], [806, 1.32]], "bulk_modulus_GPa": 231, "percent_change_of_axes_for_1_percent_of_volume": {"a": 0.29, "b": 0.38, "c": 0.33}}, "structure": {"cell": {"a": 3.032, "b": 3.258, "c": 13.72}, "sites": [["Ti", "2a", 0, 0, 0], ["Ti", "4j", 0.5, 0, 0.1852], ["B", "4i", 0, 0, 0.4356], ["B", "4j", 0.5, 0, 0.3682]], "relaxed_in": "r²SCAN", "starting_structure": "a calculated one from the Materials Project"}, "ground_state": {"method": "r²SCAN", "program": "dft", "energy_above_hull_meV_per_atom": 0, "magnetic_order": "none"}, "notes_on_the_results": {"notes": ["If it's really a metal, free electrons largely hide the infrared lines.", "A separate calculation of its harmonic spectrum, by frozen waves, found no imaginary mode at its own wavevectors."]}, "run_times": {"this_property": ["r²SCAN relaxation in a fixed cell, 6 runs (7 atoms, 1,280 k-points): from 4 s (1 step) to 26 s (4 steps) on 16 vCPUs (AMD EPYC), summing to 65 s.", "r²SCAN DFPT Γ-point phonons with their ground state, 3 runs (7 atoms, 1,280 k-points): 4.9 to 5.9 min each on 16 vCPUs (AMD EPYC), summing to 16 min.", "Together these used 4.5 vCPU-hours."]}}